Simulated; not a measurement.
{"formula": "Cu3SbSe3", "space_group": "Pnma", "property": "relaxed structure and ground state", "method": {"name": "HSEsol", "program": "dft", "in_general": "The crystal is relaxed with density functional theory in a plane-wave PAW code, using HSEsol, a hybrid of PBEsol with a quarter of exact exchange at short range, with spin. DFT starts from a learned potential's guess (PET-MAD or PET-OMat) where that lies near the starting structure, and from the starting structure too where the guess goes far. A few collinear magnetic orders are tried wherever a moment survives, and the relaxation keeps the starting symmetry unless such an order lowers it. All this is at 0 K, for perfectly ordered crystals, without zero-point energy, spin–orbit coupling, a Hubbard U or long-range dispersion forces. Here r²SCAN relaxes each crystal first and searches its magnetic orders. HSEsol then relaxes it again on a coarser k-mesh, and its energy is corrected to the usual mesh by the change that r²SCAN shows between the two. In HSE06, where we tested it, that leaves an error of about 2 meV per atom in an insulator, and up to 20 in a metal. Where both functionals give a crystal no moments and a gap of over 0.15 eV, and r²SCAN shows that the coarser mesh displaces its structure, that is corrected in the same way.", "caveats": ["HSEsol keeps HSE06's screening length, which HSE06's authors chose partly by its agreement with 13 solids' measured band gaps, and this crystal may have been among them."]}, "structure": {"cell": {"a": 7.948, "b": 10.531, "c": 6.768}, "sites": [["Cu", "4c", 0.2059, 0.25, 0.0633], ["Cu", "8d", 0.1001, 0.0464, 0.237], ["Sb", "4c", 0.247, 0.25, 0.6153], ["Se", "4c", 0.0091, 0.25, 0.3572], ["Se", "8d", 0.1574, 0.0633, 0.8459]], "relaxed_in": "HSEsol", "starting_structure": "a measured one from the Crystallography Open Database", "before_relaxation": {"space_group": "Pnma", "cell": {"a": 7.986, "b": 10.614, "c": 6.837}, "sites": [["Cu", "4c", 0.1912, 0.25, 0.0691], ["Cu", "8d", 0.0913, 0.0427, 0.2554], ["Sb", "4c", 0.2511, 0.25, 0.6115], ["Se", "4c", 0.006, 0.25, 0.3643], ["Se", "8d", 0.1611, 0.0658, 0.8447]]}}, "values": {"volume_Å3_per_atom": 20.23, "density_g_per_cm3": 6.44, "formation_energy_eV_per_atom": -0.267, "band_gap_eV": 1.36, "least_direct_gap_eV": 1.62, "magnetic_order": "none"}, "measured": ["Measured at an unlisted temperature: a = 7.986 Å, b = 10.614 Å and c = 6.837 Å (Pfitzner, Zeitschrift für anorganische und allgemeine Chemie 621, 685, 1995; COD 1536567). The relaxed volume is 2.2% smaller. In the measured cell, the relaxed fractional coordinates put every atom within 0.15 Å of its measured place."], "notes_on_the_results": {"notes": ["Relaxed Cu₃SbSe₃: space group Pnma, 28 atoms in the primitive cell, 20.23 Å³ per atom, 6.44 g/cm³", "Neighbours: Cu1 has 4 Se (1 at 2.47, 2 at 2.49 and 1 at 2.53 Å), 2 Cu at 2.59 Å and 1 Sb at 3.05 Å [CuSe₄ tetrahedron, angles 105 to 116°]. Cu2 has 4 Se at 2.36 to 2.69 Å and 1 Cu at 2.59 Å [CuSe₄, with angles of 87 to 125°]. Sb has 3 Se (1 at 2.57 and 2 at 2.61 Å) and 1 Cu at 3.05 Å [SbSe₃, with angles of 98 and 102°]. Se1 has 4 Cu (2 at 2.40, 1 at 2.47 and 1 at 2.53 Å) and 1 Sb at 2.57 Å. Se2 has 4 Cu at 2.36 to 2.69 Å and 1 Sb at 2.61 Å.", "DFT ends in this structure both from the starting structure and from a learned potential's guess. Those two relaxations were in r²SCAN, from whose result HSEsol went on.", "Formation energy: −0.267 eV per atom, from fcc Cu (space group Fm-3m), rhombohedral Sb (space group R-3m) and trigonal Se (space group P3_121).", "Magnetism: no moments. No lower state with moments came from a search in r²SCAN, or from a start with high spins in HSEsol.", "r²SCAN had relaxed the crystal to 20.73 Å³ per atom.", "Band gap (HSEsol): 1.36 eV, indirect, from Γ to the zone-boundary point k = (0, 0.5, 0.5). The least direct gap is 1.62 eV, at a point near k = (0.16, 0, 0). On this structure r²SCAN's gap is 0.77 eV, and its least direct gap is 1.03 eV. Here k is in the reciprocal axes of the conventional cell."]}, "run_times": {"this_calculation": ["The learned potential PET-MAD, first guess at the structure, which DFT may not use (28 atoms): 16 s on 4 vCPUs (AMD EPYC).", "r²SCAN single point, 6 runs (28 atoms): from 18 s (72 k-points) to 44 s (96 k-points) on 16 vCPUs, summing to 2.7 min.", "r²SCAN single point (28 atoms, 12 k-points): 28 s on 4 vCPUs (Intel Xeon).", "r²SCAN relaxation, 2 runs (28 atoms): 32 s (36 k-points, 7 steps) and 36 s (24 k-points, 9 steps) on 16 vCPUs (AMD EPYC).", "HSEsol single point, 4 runs (28 atoms, 12 k-points): from 2.2 min to 8.7 min (spin-polarised) on 32 vCPUs, summing to 19 min.", "PBEsol+U single point (28 atoms, 8 k-points, spin-polarised): 23 s on 4 vCPUs (AMD EPYC).", "HSEsol relaxation (28 atoms, 12 k-points, 8 steps): 20 min on 32 vCPUs (Intel Xeon).", "r²SCAN single point with band energies, 6 runs (28 atoms, 54 k-points): from 12 s (bands at 7 k-points) to 68 s (bands at 72 k-points) on 16 vCPUs, summing to 2.9 min.", "HSEsol single point with band energies (28 atoms, 36 k-points, bands at 4 k-points): 15 min on 32 vCPUs (AMD EPYC).", "Together these used 31 vCPU-hours."]}}